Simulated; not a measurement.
{"formula": "Ba3Ca4Sn4", "space_group": "Immm", "property": "elastic stiffness", "method": {"name": "r²SCAN, from the stresses under strains of about 1% with the atoms relaxed, at 0 K", "program": "dft", "known_error": "In our tests of r²SCAN on semiconductors and insulators without moments, the bulk modulus was typically 6% from the measured one (167 crystals), and the shear modulus 4%, mostly too high (57). The strained cells have tetrahedra with Blöchl's correction."}, "notes": ["The constants are the independent ones, in Voigt's notation, with x along a and y in the plane of a and b.", "The first three moduli are a polycrystal's, as Hill's means of Reuss's and Voigt's bounds, and they give the sound speeds and the Debye temperature. The hydrostatic bulk modulus is a single crystal's, in the limit of zero pressure. The minimum conductivity is Cahill's estimate of what vibrations alone would carry in the same solid fully disordered, at high temperature, and isn't the crystal's.", "An elastically stable crystal can still have unstable vibrations.", "The values leave out spin–orbit coupling."], "caution": "The crystal's structure or ground state is in some doubt; see the notes after the results.", "values": {"bulk_modulus_GPa": 30.7, "shear_modulus_GPa": 21.2, "young_modulus_GPa": 51.7, "poisson_ratio": 0.22, "elastically_stable": true, "elastic_constants_GPa": {"C11": 64.5, "C12": 22.9, "C13": 11.8, "C22": 44.1, "C23": 15.4, "C33": 70.5, "C44": 16.1, "C55": 21.7, "C66": 30.2}, "density_g_per_cm3": 4.31, "hydrostatic_bulk_modulus_GPa": 30.4, "bulk_modulus_bounds_GPa": [30.4, 31.0], "shear_modulus_bounds_GPa": [20.2, 22.2], "universal_anisotropy_index": 0.51, "bulk_over_shear_modulus": 1.45, "young_moduli_along_x_y_z_GPa": [52.4, 34.1, 64.8], "linear_compressibilities_along_x_y_z_per_TPa": [8.45, 15.0, 9.5], "longitudinal_sound_speed_km_per_s": 3.7, "transverse_sound_speed_km_per_s": 2.22, "mean_sound_speed_km_per_s": 2.45, "debye_temperature_K": 220, "minimum_lattice_thermal_conductivity_W_per_m_K": 0.41}, "structure": {"cell": {"a": 5.335, "b": 8.456, "c": 17.888}, "sites": [["Ba", "2a", 0, 0, 0], ["Ba", "4j", 0.5, 0, 0.3899], ["Ca", "8l", 0, 0.2907, 0.326], ["Sn", "4h", 0, 0.1799, 0.5], ["Sn", "4i", 0, 0, 0.2109]], "relaxed_in": "r²SCAN", "starting_structure": "a calculated one from the Alexandria database"}, "ground_state": {"method": "r²SCAN", "program": "dft", "energy_above_hull_meV_per_atom": 12, "magnetic_order": "none"}, "notes_on_the_results": {"notes": ["The remaining notes are on the crystal's structure and ground state.", "In r²SCAN, a gap as narrow as this crystal's is often half the real one, or less."]}, "run_times": {"this_property": ["r²SCAN relaxation in a fixed cell for the elastic constants, 6 runs (11 atoms, 2,048 k-points): from 2.0 min (4 steps) to 2.8 min (5 steps) on 16 vCPUs (AMD EPYC), summing to 13 min."]}}